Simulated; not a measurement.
{"formula": "La3RhIn", "space_group": "C2/m", "property": "electric field gradients and quadrupole couplings", "method": {"name": "r²SCAN", "program": "dft", "known_error": "These runs use the DFT code's usual PAW data, as the ground state did."}, "notes": ["The gradients are for atoms at rest. Vzz is the tensor's principal value of largest size. A coupling is the size of eQVzz/h, for the isotope's tabulated quadrupole moment Q (Stone, IAEA, INDC(NDS)-0833, 2021). A site's number counts its element's sites in the structure's order.", "Spin–orbit coupling is left out, which can move the gradients at and beside In. In our tests it moved some heavy elements' by next to nothing, and Bi's in Bi₂Se₃ by over half.", "At La1, La2, La3 and Rh, a coarser mesh of k-points may change the gradient by up to a quarter, or by 0.04 × 10²¹ V/m² where it is small.", "The gradients are those of the magnetic state, whose order, uneven filling of the orbitals or slight distortion can give a site a gradient or an asymmetry that the structure's symmetry forbids. Where it makes a site's atoms differ, the largest is given. An NQR line leaves out the hyperfine field of that order, which would split it.", "The remaining notes are on the crystal's structure and ground state.", "r²SCAN can give a metal moments that are too large, or that the real one lacks, and can choose the wrong order."], "caution": "The crystal's structure or ground state is in some doubt; see the notes after the results.", "structure": {"cell": {"a": 16.056, "b": 4.255, "c": 10.927, "beta": 123.03}, "sites": [["La", "4i", 0.097, 0, 0.4551], ["La", "4i", 0.3337, 0, 0.1902], ["La", "4i", 0.3607, 0, 0.7848], ["Rh", "4i", 0.2695, 0, 0.4161], ["In", "4i", 0.0656, 0, 0.9278]], "relaxed_in": "r²SCAN", "starting_structure": "a calculated one from the Alexandria database"}, "values": {"sites": {"La1": {"Vzz_1e21_V_per_m2": -8.78, "asymmetry": 0.71, "isotope": "139La", "quadrupole_coupling_size_MHz": 43.7, "highest_NQR_line_MHz": 8.86}, "La2": {"Vzz_1e21_V_per_m2": -8.4, "asymmetry": 0.48, "isotope": "139La", "quadrupole_coupling_size_MHz": 41.8, "highest_NQR_line_MHz": 8.75}, "La3": {"Vzz_1e21_V_per_m2": 7.2, "asymmetry": 0.17, "isotope": "139La", "quadrupole_coupling_size_MHz": 35.9, "highest_NQR_line_MHz": 7.66}, "Rh": {"Vzz_1e21_V_per_m2": -8.59, "asymmetry": 0.11}, "In": {"Vzz_1e21_V_per_m2": -10.6, "asymmetry": 0.46, "Vzz_axis": "at 85° to its shortest bond (to In)", "isotope": "115In", "quadrupole_coupling_size_MHz": 199, "highest_NQR_line_MHz": 32.6}}}, "ground_state": {"method": "r²SCAN", "program": "dft", "energy_above_hull_meV_per_atom": 74, "magnetic_order": "antiferromagnetic"}, "notes_on_the_results": {"notes": ["The remaining notes are on the crystal's structure and ground state.", "Against the structure on which the magnetic orders were first compared, the lowest one's relaxation strains the crystal by up to 1.4%."]}, "run_times": {"this_property": ["r²SCAN single point with electric field gradients (20 atoms, 405 k-points, spin-polarised): 6.5 min on 16 vCPUs (Intel Xeon).", "r²SCAN single point with electric field gradients on a coarser k-mesh as a check (20 atoms, 144 k-points, spin-polarised): 4.2 min on 16 vCPUs (Intel Xeon).", "Together these used 2.9 vCPU-hours."]}}